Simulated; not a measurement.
{"formula": "NiPS", "space_group": "P2_13", "property": "optical response and colour of a metal", "method": {"name": "r²SCAN", "program": "dft", "known_error": "In our tests on 21 metals, its reflectance near 633 nm missed the measured one by 4 percentage points in the median, but by 19 to 28 in copper, TiN and AuAl₂, and in an earlier test by 38 in VN."}, "notes": ["The spectrum is that of independent particles, without local fields or spin–orbit coupling. The free electrons' damping isn't calculated, but taken as 0.1 eV. The transitions between bands are smeared by 0.1 eV, and their lifetimes, which would smooth peaks and dips, are left out.", "A reflectance is a flat surface's at normal incidence, and the colour is that of its mirror reflection in daylight. They and ε are means over polarisations. The film is free-standing and has that mean ε, and the sunlight is AM1.5G. The sphere is far smaller than the wavelength, and a value for a range is a mean over photon energy.", "These are the figures of the magnetic order that is given, and can change much with that order. The plasma energy and colour can be far off if the moments are false.", "The lowest plasmon is taken as the first energy at which ε₁ rises through zero with an ε₂ under 2, or under 5 if that zero is sharp. The strongest peak of energy loss can lie far higher. Over 8 eV ε₁ often grazes zero, so the plasmon can be many eV wide, and another zero could have counted. Its energy hasn't been tested against measurement.", "The remaining notes are on the crystal's structure and ground state.", "A real form can lie above another if it is made at high pressure or temperature. DFT can also misrank two forms, as r²SCAN puts rutile above anatase, and hcp Co above bcc."], "caution": "The crystal's structure or ground state is in some doubt; see the notes after the results.", "structure": {"cell": {"a": 5.54}, "sites": [["Ni", "4a", 0.0056, 0.0056, 0.0056], ["P", "4a", 0.611, 0.611, 0.611], ["S", "4a", 0.3887, 0.3887, 0.3887]], "relaxed_in": "r²SCAN", "starting_structure": "a measured one from the Crystallography Open Database"}, "values": {"unscreened_plasma_energy_of_free_electrons_eV": 2.89, "lowest_plasmon_eV": 22.16, "interband_onset_eV": null, "reflectance_percent": {"450 nm": 47, "550 nm": 43, "633 nm": 40, "650 nm": 40}, "permittivity_at_633_nm": {"ε1": 9.8, "ε2": 12}, "interband_ε2": {"0.5 eV": 50, "0.75 eV": 37, "1 eV": 24, "1.25 eV": 18, "1.5 eV": 10, "2 eV": 12, "3 eV": 19, "5 eV": 5.5}, "colour_CIELAB": {"L*": 71, "a*": -1, "b*": -5, "C*": 5}, "sunlight_absorbed_by_an_opaque_piece_percent": 52, "daylight_through_a_10_nm_film_percent": 29, "absorption_of_a_small_sphere_in_water_um2_per_um3": {"400 to 700 nm": 9.9, "700 to 1350 nm": 7.3}, "mean_interband_ε2_from_800_to_2500_nm": 27}, "ground_state": {"method": "r²SCAN", "program": "dft", "energy_above_hull_meV_per_atom": 32, "magnetic_order": "ferromagnetic", "kind_of_order_is_decided_in_this_method": false}, "notes_on_the_results": {"notes": ["The mean ε₁ first rises through zero at 0.40 eV, but with an ε₂ of 49 that is too damped to count as a plasmon. The lowest zero that is sharp, or has little loss, is the plasmon at 22.16 eV.", "Up to 8 eV, the mean ε₂ of the transitions between bands has local peaks of 51 at 0.6 eV, 19 at 3.1 eV and 7.7 at 6.2 eV. It is already over 1 at 0.3 eV, the lowest energy that is looked at, so no onset is given. A clear window, in which it stays under 1 just above the plasmon, is looked for only where the plasmon lies under 5 eV.", "Between 0.5 and 5 eV, a small sphere of it in water absorbs with its most prominent peak at 4.75 eV, where its cross-section for each volume is 72 μm² per μm³ and ε is −1.0 + 6.0i. The sphere's plasmon needs ε₁ near −3.5 and a small ε₂.", "The remaining notes are on the crystal's structure and ground state.", "The crystal lies 32 meV per atom above another structure of this formula, one built by analogy with a form of PdPS, in space group Pbcn.", "The magnetic order is undecided, since the lowest states are too close to rank with confidence. DFT often gives a metal weak moments that the real one lacks, so this one's may not be real."]}, "run_times": {"this_property": ["r²SCAN single point with independent-particle optics (12 atoms, 864 k-points, 73 empty bands, spin-polarised): 9.9 min on 16 vCPUs (AMD EPYC)."]}}